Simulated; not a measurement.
{"formula": "FrZn2HP2O8", "space_group": "Cmce", "property": "relaxed structure and formation energy", "method": {"name": "r²SCAN", "program": "dft", "known_error": "On oxides and halides in our tests, it missed measured formation enthalpies by 0.07 eV per atom and volumes by 1% on average."}, "notes": ["A learned potential took the relaxation's first steps, and DFT finished it. No distortion of lower symmetry was looked for, except any that an order of spins or orbitals brings, so the crystal may be unstable against one.", "The values with spin–orbit coupling rest on a further run, with no atom moved. All the others leave it out.", "The hull is built from a list of measured and predicted phases of these elements, in the same method. Most of those were relaxed by a learned potential and then loosely by DFT, which in a few left the potential's cell as it was.", "A label such as O1 counts that element's sites, in the structure's order.", "Our list of phases has no other structure of this formula, so none was compared.", "Nearly all the compounds of Fr from which the hull is built are copies of like elements' compounds, so a missing competing phase is likelier than usual.", "Francium has no stable isotope, so this crystal is radioactive.", "The gap in r²SCAN is typically 20 to 30% too narrow, by our tests."], "values": {"formation_energy_eV_per_atom": -2.137, "energy_above_hull_meV_per_atom": 0, "band_gap_eV": 4.62, "gap_is_direct": true, "least_direct_gap_eV": 4.62, "density_g_per_cm3": 4.35, "volume_Å3_per_atom": 14.86, "magnetic_order": "none", "formation_energy_with_spin_orbit_eV_per_atom": -2.136, "band_gap_with_spin_orbit_eV": 4.62, "least_direct_gap_with_spin_orbit_eV": 4.62, "dimensions_of_bonding": 3, "is_polar": false, "nearest_neighbours_Å": {"H–O": 1.2, "P–O": 1.53, "Zn–O": 1.93, "Fr–O": 3.2}, "neighbours": {"Fr": "10 O (2 at 3.20, 4 at 3.31 and 4 at 3.52 Å) [2 more O at 4.02 Å]", "Zn": "4 O (2 at 1.93 and 2 at 1.98 Å) [ZnO₄ tetrahedron, angles 105 to 119°]", "H": "2 O at 1.20 Å (180° apart)", "P": "4 O (2 at 1.53, 1 at 1.54 and 1 at 1.58 Å)", "O1": "1 H at 1.20 Å, 1 P at 1.54 Å and 3 Fr (1 at 3.20 and 2 at 3.52 Å)", "O2": "1 P at 1.58 Å and 2 Zn at 1.98 Å", "O3": "1 P at 1.53 Å, 1 Zn at 1.93 Å (P–O–Zn 132°) and 1 Fr at 3.31 Å"}, "shortest_distances_of_other_pairs_Å": {"Zn–Zn": 3.31}, "lowest_mixture_of_other_formulas": [{"formula": "FrZnPO4", "space_group": "P2_1/c", "share_of_atoms": 0.438, "formation_energy_eV_per_atom": -2.289, "structure_is_by_analogy": true}, {"formula": "Fr2Zn5(HPO4)6·4H2O", "space_group": "P-1", "share_of_atoms": 0.245, "formation_energy_eV_per_atom": -1.805, "structure_is_by_analogy": true}, {"formula": "Zn2P2O7", "space_group": "Pbcm", "share_of_atoms": 0.245, "formation_energy_eV_per_atom": -2.188, "structure_is_from": "the Materials Project"}, {"formula": "Zn3(PO4)2·H2O", "space_group": "P2_1/c", "share_of_atoms": 0.071, "formation_energy_eV_per_atom": -1.938, "structure_is_from": "the Materials Project"}], "energy_above_that_mixture_meV_per_atom": -16}, "structure": {"cell": {"a": 6.625, "b": 16.004, "c": 7.85}, "sites": [["Fr", "4a", 0, 0, 0], ["Zn", "8e", 0.25, 0.2338, 0.25], ["H", "4b", 0.5, 0, 0], ["P", "8f", 0, 0.1437, 0.5393], ["O", "8f", 0, 0.0535, 0.6073], ["O", "8f", 0, 0.2031, 0.6998], ["O", "16g", 0.193, 0.1601, 0.4384]], "relaxed_in": "r²SCAN", "before_relaxation": {"source": "a guess, made by putting other elements into another crystal's structure, with its cell estimated from like compounds, by learned potentials and a fit to DFT's volumes", "space_group": "Cmce", "cell": {"a": 6.608, "b": 15.947, "c": 7.855}, "sites": [["Fr", "4a", 0, 0, 0], ["Zn", "8e", 0.25, 0.2316, 0.25], ["H", "4b", 0.5, 0, 0], ["P", "8f", 0, 0.1428, 0.5429], ["O", "8f", 0, 0.052, 0.6119], ["O", "8f", 0, 0.2035, 0.7029], ["O", "16g", 0.1946, 0.1587, 0.4413]]}}, "notes_on_the_results": {"notes": ["Through its 4 O, Zn shares corners with 2 Zn (Zn–O–Zn 114°) and 4 P. Through its 4 O, P shares corners with 4 Zn. That count leaves out Fr.", "The formation energy is relative to bcc Fr (a calculated form, as the solid has never been made), hcp Zn, H₂ molecules, black P (measured enthalpies usually start from red P or else from white P, which lies higher) and O₂ molecules.", "The Zn₂P₂O₇ in the mixture lies 3 meV per atom below a measured form, which is in space group C2/c (COD 2310787).", "The relaxed crystal is itself among the listed phases, one built by analogy with a form of CsZn₂HP₂O₈.", "No moments survive from a start with parallel spins.", "The band gap is direct, at Γ."]}, "run_times": {"relaxation_and_ground_state": ["The learned potential PET-MAD, first guess at the structure, which DFT may not use (28 atoms): 10 s on 4 vCPUs (AMD EPYC).", "r²SCAN single point, 2 runs (28 atoms): 28 s (3×3×3 k-mesh) and 1.7 min (24 k-points, spin-polarised) on 4 vCPUs (Intel Xeon).", "r²SCAN single point (28 atoms, 96 k-points): 17 s on 16 vCPUs (Intel Xeon).", "r²SCAN relaxation (28 atoms, 24 k-points, 5 steps): 47 s on 16 vCPUs (Intel Xeon).", "r²SCAN single point with band energies (28 atoms, 24 k-points, bands at 48 k-points): 35 s on 16 vCPUs (Intel Xeon).", "r²SCAN single point with band energies (28 atoms, 24 k-points, bands at 4 k-points): 40 s on 4 vCPUs (Intel Xeon).", "r²SCAN+SOC single point with band energies (28 atoms, 3×3×3 k-mesh, bands at 9 k-points): 2.5 min on 16 vCPUs (Intel Xeon).", "Together these used 77 vCPU-minutes."]}}